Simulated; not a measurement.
{"formula": "Sr3LaBi3", "space_group": "P2_13", "property": "relaxed structure and formation energy", "method": {"name": "r²SCAN+rVV10", "program": "dft"}, "notes": ["A learned potential took the relaxation's first steps, and DFT finished it. No distortion of lower symmetry was looked for, except any that an order of spins or orbitals brings, so the crystal may be unstable against one.", "The values with spin–orbit coupling rest on a further run, with no atom moved. All the others leave it out. In our tests on four compounds of Pb, formation energies lay 0.12 eV per atom below measured enthalpies on average without the coupling, and 0.03 below with it.", "The hull is built from a list of measured and predicted phases of these elements, in the same method. Most of those were relaxed by a learned potential and then loosely by DFT, which in a few left the potential's cell as it was.", "Without spin–orbit coupling, which lowers free atoms of Tl, Pb, Bi and Po, the cohesive energy is too high.", "A label such as Sr1 counts that element's sites, in the structure's order.", "Our list of phases has no other structure of this formula, so none was compared.", "Its band edges weren't searched for again with spin–orbit coupling, so its gap with that may be too wide. Its two gaps alone don't show whether spin–orbit coupling has inverted the bands.", "Without spin–orbit coupling, the gap in r²SCAN+rVV10 of a compound of Pb, Bi or Po can be far wider than the real one, as it is in PbTe and Bi₂Te₃.", "With spin–orbit coupling a gap in r²SCAN+rVV10 is usually too narrow, unless the bands are inverted, so it needn't be nearer the real one than the gap without."], "values": {"formation_energy_eV_per_atom": -1.199, "energy_above_hull_meV_per_atom": 0, "cohesive_energy_eV_per_atom": 3.73, "band_gap_eV": 0.96, "gap_is_direct": true, "least_direct_gap_eV": 0.96, "density_g_per_cm3": 6.75, "volume_Å3_per_atom": 36.14, "magnetic_order": "none", "formation_energy_with_spin_orbit_eV_per_atom": -1.178, "band_gap_with_spin_orbit_eV": 0.49, "least_direct_gap_with_spin_orbit_eV": 0.49, "dimensions_of_bonding": 3, "is_polar": false, "nearest_neighbours_Å": {"La–Bi": 3.28, "Sr–Bi": 3.35}, "neighbours": {"Sr1": "6 Bi (3 at 3.35 and 3 at 3.65 Å) and 3 Sr at 3.85 Å", "Sr2": "6 Bi (3 at 3.36 and 3 at 3.63 Å) and 3 Sr at 3.85 Å", "Sr3": "6 Bi (3 at 3.37 and 3 at 3.58 Å) and 3 La at 3.90 Å", "La": "6 Bi (3 at 3.28 and 3 at 3.62 Å) and 3 Sr at 3.90 Å", "Bi": "2 La at 3.28 and 3.62 Å and 6 Sr at 3.35 to 3.65 Å"}, "lowest_mixture_of_other_formulas": [{"formula": "Sr3Bi2", "space_group": "R-3", "share_of_atoms": 0.714, "formation_energy_eV_per_atom": -1.116, "structure_is_by_analogy": true}, {"formula": "LaBi", "space_group": "Fm-3m", "share_of_atoms": 0.286, "formation_energy_eV_per_atom": -1.305, "structure_is_from": "the Materials Project"}], "energy_above_that_mixture_meV_per_atom": -29}, "structure": {"cell": {"a": 10.04}, "sites": [["Sr", "4a", 0.0709, 0.0709, 0.0709], ["Sr", "4a", 0.574, 0.574, 0.574], ["Sr", "4a", 0.8174, 0.8174, 0.8174], ["La", "4a", 0.3187, 0.3187, 0.3187], ["Bi", "12b", 0.0054, 0.25, 0.3801]], "relaxed_in": "r²SCAN+rVV10", "before_relaxation": {"source": "a guess, made by putting other elements into another crystal's structure, and relaxing or resizing it with learned potentials", "space_group": "P2_13", "cell": {"a": 10.093}, "sites": [["Sr", "4a", 0.0707, 0.0707, 0.0707], ["Sr", "4a", 0.574, 0.574, 0.574], ["Sr", "4a", 0.8162, 0.8162, 0.8162], ["La", "4a", 0.3189, 0.3189, 0.3189], ["Bi", "12b", 0.008, 0.2502, 0.382]]}}, "notes_on_the_results": {"notes": ["The formation energy is relative to fcc Sr (ferromagnetic in r²SCAN+rVV10, unlike the real metal; the moments lower that metal by about 8 meV per Sr atom), double hcp La and rhombohedral Bi.", "The relaxed crystal is itself among the listed phases, one built by analogy with a form of Sr₃LaAs₃.", "No moments survive from a start with parallel spins.", "The band gap is direct, at Γ."], "on_the_method": {"known_error": "On compounds with a large volume per atom in our tests, it missed measured formation enthalpies by 0.06 eV per atom and volumes by 1.7% on average. Its competing phases and elements may have used any of our builds. Put on one zero, their energies agreed within 0.13 meV per atom in nine of ten, but about one magnetic run in fifty ended in another state."}}, "run_times": {"relaxation_and_ground_state": ["The learned potential PET-MAD, first guess at the structure, which DFT may not use (28 atoms): 11 s on 4 vCPUs (AMD EPYC).", "r²SCAN+rVV10 single point, 2 runs (28 atoms): 16 s (3×3×3 k-mesh, spin-polarised) and 25 s (4×4×4 k-mesh) on 16 vCPUs (AMD EPYC).", "r²SCAN+rVV10 single point (28 atoms, 3×3×3 k-mesh): 31 s on 4 vCPUs (AMD EPYC).", "r²SCAN+rVV10 relaxation, 2 runs (28 atoms): 21 s (54 k-points, 2 steps) and 23 s (3×3×3 k-mesh, 5 steps) on 16 vCPUs (AMD EPYC).", "r²SCAN+rVV10 single point with band energies, 2 runs (28 atoms, 3×3×3 k-mesh): 13 s (bands at 2 k-points) and 37 s (bands at 22 k-points) on 16 vCPUs (AMD EPYC).", "r²SCAN+rVV10+SOC single point with band energies, 2 runs (28 atoms, 3×3×3 k-mesh, bands at 7 k-points): 63 to 69 s each on 16 vCPUs (AMD EPYC).", "Together these used 74 vCPU-minutes."]}}